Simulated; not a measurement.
{"series": "Core levels after adsorption of BCl3 on AlN(0001)", "what_changes": "how the surface is ended", "about": "These values are gathered from the members' own records, and the series may have further members that aren't given here. A pair of members is compared in the methods that have both. The methods disagree on it if two put it in opposite orders, each by more than any stated margin, and it's otherwise too close to tell if one is within that margin. Signs are counted likewise. A percentage is null where the mean size is within the margin. Agreement between methods doesn't show that they're right.", "quantities": [{"quantity": "B 1s binding energy from the clean face's vacuum level, in eV", "methods_and_checks": ["Plane-wave PAW DFT in VASP 6.6.1, as the difference of total energies with and without a core hole, corrected on a surface for the hole's periodic images. Each functional takes the same structure, which r²SCAN+rVV10 in our DFT code relaxed, mostly from a learned potential's proposal. Each element's binding energies are tied to one measured line, so the functionals' agreement on their size shows little, and it's their changes between members that test them. The runs have a frozen core, and on our test molecules r²SCAN's 2p shifts of Al, Si, P and S were on average 6 to 7% larger than all-electron PySCF's, by up to 0.6 eV, and some metals' were off by as large a share or more. A small shift whose initial- and final-state parts nearly cancel can be off by a larger one. A member with unlike atoms of an element gives the sort that its note names. Unless the quantity names an element, that atom can be of another element from one member to the next, as the one that binds comes first. Outside metals each face has its own zero, its vacuum level, so a change of binding energy between faces includes that of their potentials, and spectra wouldn't show it as it stands. Members can differ in their site and coverage, and their own records have the known errors."], "members": [{"member": "AlN(0001), with three F for every four top Al atoms", "note": "1s of B in BCl3, bonded to 3 Cl, and to F of the surface; its own record has a doubt; its sort is unchecked against measurements", "r²SCAN": 200.46, "HSE06": 200.46, "PBEsol": 200.4}, {"member": "AlN(0001), with NH₂ on three in four of the top Al atoms and NH₃ on the rest", "note": "1s of B in BCl3, bonded to 3 Cl, and to N of the surface; its own record has a doubt; its sort is unchecked against measurements", "r²SCAN": 196.53, "HSE06": 196.45, "PBEsol": 196.61}, {"member": "AlN(0001), with OH on three in four of the top Al atoms and H₂O on the rest", "note": "1s of B in BCl3, bonded to 3 Cl, and to O of the surface; its own record has a doubt; its sort is unchecked against measurements", "r²SCAN": 197.53, "HSE06": 197.46, "PBEsol": 197.53}], "agreement": {"margin": 0.1, "all methods": {"on_each_member's_sign": {"agree": 3, "disagree": 0}, "on_each_pair's_order": {"agree": 3, "disagree": 0}}, "HSE06 against r²SCAN": {"on_each_member's_sign": {"agree": 3, "disagree": 0}, "on_each_pair's_order": {"agree": 3, "disagree": 0}, "mean_difference": -0.05, "mean_absolute_difference_as_percent_of_the_mean_size": 0.0, "mean_absolute_difference_in_changes_between_members_as_percent_of_their_mean_size": 2.0}, "PBEsol against r²SCAN": {"on_each_member's_sign": {"agree": 3, "disagree": 0}, "on_each_pair's_order": {"agree": 3, "disagree": 0}, "mean_difference": 0.00667, "mean_absolute_difference_as_percent_of_the_mean_size": 0.0, "mean_absolute_difference_in_changes_between_members_as_percent_of_their_mean_size": 3.6}}}, {"quantity": "shift from free BCl3's B bonded to 3 Cl, in eV", "methods_and_checks": ["Plane-wave PAW DFT in VASP 6.6.1, as the difference of total energies with and without a core hole, corrected on a surface for the hole's periodic images. Each functional takes the same structure, which r²SCAN+rVV10 in our DFT code relaxed, mostly from a learned potential's proposal. Each element's binding energies are tied to one measured line, so the functionals' agreement on their size shows little, and it's their changes between members that test them. The runs have a frozen core, and on our test molecules r²SCAN's 2p shifts of Al, Si, P and S were on average 6 to 7% larger than all-electron PySCF's, by up to 0.6 eV, and some metals' were off by as large a share or more. A small shift whose initial- and final-state parts nearly cancel can be off by a larger one. A member with unlike atoms of an element gives the sort that its note names. Unless the quantity names an element, that atom can be of another element from one member to the next, as the one that binds comes first. Outside metals each face has its own zero, its vacuum level, so a change of binding energy between faces includes that of their potentials, and spectra wouldn't show it as it stands. Members can differ in their site and coverage, and their own records have the known errors."], "members": [{"member": "AlN(0001), with three F for every four top Al atoms", "note": "1s of B in BCl3, bonded to 3 Cl, and to F of the surface; counted from free BCl3's B bonded to 3 Cl; its own record has a doubt; its sort is unchecked against measurements", "r²SCAN": 0.48, "HSE06": 0.48, "PBEsol": 0.42}, {"member": "AlN(0001), with NH₂ on three in four of the top Al atoms and NH₃ on the rest", "note": "1s of B in BCl3, bonded to 3 Cl, and to N of the surface; counted from free BCl3's B bonded to 3 Cl; its own record has a doubt; its sort is unchecked against measurements", "r²SCAN": -3.45, "HSE06": -3.53, "PBEsol": -3.37}, {"member": "AlN(0001), with OH on three in four of the top Al atoms and H₂O on the rest", "note": "1s of B in BCl3, bonded to 3 Cl, and to O of the surface; counted from free BCl3's B bonded to 3 Cl; its own record has a doubt; its sort is unchecked against measurements", "r²SCAN": -2.45, "HSE06": -2.52, "PBEsol": -2.45}], "agreement": {"margin": 0.1, "all methods": {"on_each_member's_sign": {"agree": 3, "disagree": 0}, "on_each_pair's_order": {"agree": 3, "disagree": 0}}, "HSE06 against r²SCAN": {"on_each_member's_sign": {"agree": 3, "disagree": 0}, "on_each_pair's_order": {"agree": 3, "disagree": 0}, "mean_difference": -0.05, "mean_absolute_difference_as_percent_of_the_mean_size": 2.4, "mean_absolute_difference_in_changes_between_members_as_percent_of_their_mean_size": 2.0}, "PBEsol against r²SCAN": {"on_each_member's_sign": {"agree": 3, "disagree": 0}, "on_each_pair's_order": {"agree": 3, "disagree": 0}, "mean_difference": 0.00667, "mean_absolute_difference_as_percent_of_the_mean_size": 2.2, "mean_absolute_difference_in_changes_between_members_as_percent_of_their_mean_size": 3.6}}}, {"quantity": "Cl 2p3/2 binding energy from the clean face's vacuum level, in eV", "methods_and_checks": ["Plane-wave PAW DFT in VASP 6.6.1, as the difference of total energies with and without a core hole, corrected on a surface for the hole's periodic images. Each functional takes the same structure, which r²SCAN+rVV10 in our DFT code relaxed, mostly from a learned potential's proposal. Each element's binding energies are tied to one measured line, so the functionals' agreement on their size shows little, and it's their changes between members that test them. The runs have a frozen core, and on our test molecules r²SCAN's 2p shifts of Al, Si, P and S were on average 6 to 7% larger than all-electron PySCF's, by up to 0.6 eV, and some metals' were off by as large a share or more. A small shift whose initial- and final-state parts nearly cancel can be off by a larger one. A member with unlike atoms of an element gives the sort that its note names. Unless the quantity names an element, that atom can be of another element from one member to the next, as the one that binds comes first. Outside metals each face has its own zero, its vacuum level, so a change of binding energy between faces includes that of their potentials, and spectra wouldn't show it as it stands. Members can differ in their site and coverage, and their own records have the known errors."], "members": [{"member": "AlN(0001), with three F for every four top Al atoms", "note": "2p3/2 of Cl in BCl3, bonded to B, and to Al of the surface; its own record has a doubt; its sort is unchecked against measurements", "r²SCAN": 206.59, "HSE06": 206.63, "PBEsol": 206.55}, {"member": "AlN(0001), with NH₂ on three in four of the top Al atoms and NH₃ on the rest", "note": "2p3/2 of Cl in BCl3, bonded to B; its own record has a doubt; its sort is unchecked against measurements", "r²SCAN": 202.99, "HSE06": 202.98, "PBEsol": 203.08}, {"member": "AlN(0001), with OH on three in four of the top Al atoms and H₂O on the rest", "note": "2p3/2 of Cl in BCl3, bonded to B; its own record has a doubt; its sort is unchecked against measurements", "r²SCAN": 203.85, "HSE06": 203.83, "PBEsol": 203.9}], "agreement": {"margin": 0.1, "all methods": {"on_each_member's_sign": {"agree": 3, "disagree": 0}, "on_each_pair's_order": {"agree": 3, "disagree": 0}}, "HSE06 against r²SCAN": {"on_each_member's_sign": {"agree": 3, "disagree": 0}, "on_each_pair's_order": {"agree": 3, "disagree": 0}, "mean_difference": 0.00333, "mean_absolute_difference_as_percent_of_the_mean_size": 0.0, "mean_absolute_difference_in_changes_between_members_as_percent_of_their_mean_size": 1.7}, "PBEsol against r²SCAN": {"on_each_member's_sign": {"agree": 3, "disagree": 0}, "on_each_pair's_order": {"agree": 3, "disagree": 0}, "mean_difference": 0.0333, "mean_absolute_difference_as_percent_of_the_mean_size": 0.0, "mean_absolute_difference_in_changes_between_members_as_percent_of_their_mean_size": 3.6}}}, {"quantity": "shift from free BCl3's Cl bonded to B, in eV", "methods_and_checks": ["Plane-wave PAW DFT in VASP 6.6.1, as the difference of total energies with and without a core hole, corrected on a surface for the hole's periodic images. Each functional takes the same structure, which r²SCAN+rVV10 in our DFT code relaxed, mostly from a learned potential's proposal. Each element's binding energies are tied to one measured line, so the functionals' agreement on their size shows little, and it's their changes between members that test them. The runs have a frozen core, and on our test molecules r²SCAN's 2p shifts of Al, Si, P and S were on average 6 to 7% larger than all-electron PySCF's, by up to 0.6 eV, and some metals' were off by as large a share or more. A small shift whose initial- and final-state parts nearly cancel can be off by a larger one. A member with unlike atoms of an element gives the sort that its note names. Unless the quantity names an element, that atom can be of another element from one member to the next, as the one that binds comes first. Outside metals each face has its own zero, its vacuum level, so a change of binding energy between faces includes that of their potentials, and spectra wouldn't show it as it stands. Members can differ in their site and coverage, and their own records have the known errors."], "members": [{"member": "AlN(0001), with three F for every four top Al atoms", "note": "2p3/2 of Cl in BCl3, bonded to B, and to Al of the surface; counted from free BCl3's Cl bonded to B; its own record has a doubt; its sort is unchecked against measurements", "r²SCAN": -0.29, "HSE06": -0.26, "PBEsol": -0.32}, {"member": "AlN(0001), with NH₂ on three in four of the top Al atoms and NH₃ on the rest", "note": "2p3/2 of Cl in BCl3, bonded to B; counted from free BCl3's Cl bonded to B; its own record has a doubt; its sort is unchecked against measurements", "r²SCAN": -3.89, "HSE06": -3.91, "PBEsol": -3.79}, {"member": "AlN(0001), with OH on three in four of the top Al atoms and H₂O on the rest", "note": "2p3/2 of Cl in BCl3, bonded to B; counted from free BCl3's Cl bonded to B; its own record has a doubt; its sort is unchecked against measurements", "r²SCAN": -3.02, "HSE06": -3.07, "PBEsol": -2.96}], "agreement": {"margin": 0.1, "all methods": {"on_each_member's_sign": {"agree": 3, "disagree": 0}, "on_each_pair's_order": {"agree": 3, "disagree": 0}}, "HSE06 against r²SCAN": {"on_each_member's_sign": {"agree": 3, "disagree": 0}, "on_each_pair's_order": {"agree": 3, "disagree": 0}, "mean_difference": -0.0133, "mean_absolute_difference_as_percent_of_the_mean_size": 1.4, "mean_absolute_difference_in_changes_between_members_as_percent_of_their_mean_size": 2.2}, "PBEsol against r²SCAN": {"on_each_member's_sign": {"agree": 3, "disagree": 0}, "on_each_pair's_order": {"agree": 3, "disagree": 0}, "mean_difference": 0.0433, "mean_absolute_difference_as_percent_of_the_mean_size": 2.6, "mean_absolute_difference_in_changes_between_members_as_percent_of_their_mean_size": 3.6}}}, {"quantity": "shift from the substrate's own line, of a surface atom that the species has changed, in eV", "methods_and_checks": ["Plane-wave PAW DFT in VASP 6.6.1, as the difference of total energies with and without a core hole, corrected on a surface for the hole's periodic images. Each functional takes the same structure, which r²SCAN+rVV10 in our DFT code relaxed, mostly from a learned potential's proposal. Each element's binding energies are tied to one measured line, so the functionals' agreement on their size shows little, and it's their changes between members that test them. The runs have a frozen core, and on our test molecules r²SCAN's 2p shifts of Al, Si, P and S were on average 6 to 7% larger than all-electron PySCF's, by up to 0.6 eV, and some metals' were off by as large a share or more. A small shift whose initial- and final-state parts nearly cancel can be off by a larger one. A member with unlike atoms of an element gives the sort that its note names. Unless the quantity names an element, that atom can be of another element from one member to the next, as the one that binds comes first. Outside metals each face has its own zero, its vacuum level, so a change of binding energy between faces includes that of their potentials, and spectra wouldn't show it as it stands. Members can differ in their site and coverage, and their own records have the known errors."], "members": [{"member": "AlN(0001), with three F for every four top Al atoms", "note": "2p3/2 of surface Al bonded to 3 N, and to Cl of the species; its own record has a doubt; its sort is unchecked against measurements. Its polar slab has a field that, by a PBEsol test of one ending, lowers the top's lines against the substrate's own by roughly 0.55 eV, which can be most of a shift.", "r²SCAN": 0.29, "HSE06": 0.3, "PBEsol": 0.25}, {"member": "AlN(0001), with NH₂ on three in four of the top Al atoms and NH₃ on the rest", "note": "1s of surface N bonded to 2 H and Al, and to B of the species; its own record has a doubt; its sort is unchecked against measurements. Its polar slab has a field that, by a PBEsol test of one ending, lowers the top's lines against the substrate's own by roughly 0.55 eV, which can be most of a shift.", "r²SCAN": 1.98, "HSE06": 1.98, "PBEsol": 1.83}], "agreement": {"margin": 0.1, "all methods": {"on_each_member's_sign": {"agree": 2, "disagree": 0}, "on_each_pair's_order": {"agree": 1, "disagree": 0}}, "HSE06 against r²SCAN": {"on_each_member's_sign": {"agree": 2, "disagree": 0}, "on_each_pair's_order": {"agree": 1, "disagree": 0}, "mean_difference": 0.005, "mean_absolute_difference_as_percent_of_the_mean_size": 0.4, "mean_absolute_difference_in_changes_between_members_as_percent_of_their_mean_size": 0.6}, "PBEsol against r²SCAN": {"on_each_member's_sign": {"agree": 2, "disagree": 0}, "on_each_pair's_order": {"agree": 1, "disagree": 0}, "mean_difference": -0.095, "mean_absolute_difference_as_percent_of_the_mean_size": 8.4, "mean_absolute_difference_in_changes_between_members_as_percent_of_their_mean_size": 6.5}}}]}